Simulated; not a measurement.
{"formula": "SrAu3Al2", "space_group": "Pnma", "property": "surface energy and work function", "of": {"face": "(0 0 1)", "termination": "Au, with Au at 0.24 Å and 2 Al at 0.57 Å beneath it as cut"}, "method": {"name": "r²SCAN on a slab", "program": "dft", "known_error": "In our r²SCAN tests, work functions were 0.2 eV too low on average and up to 0.7 (37 faces of 16 crystals), and five elements' mean surface energies within 21% of measurement; compounds' are untested."}, "notes": ["The surface stress is rough: in our test on one face of a metal, it went from 0.8 to 1.9 N/m with the mesh and the thickness.", "The slab is bare and stoichiometric. A learned potential (PET-OMat) chose its cut and starting positions, from which r²SCAN relaxed it. A reconstruction may have been missed, and no other thickness was tried.", "The values leave out spin–orbit coupling."], "values": {"surface_energy_J_per_m2": 1.05, "work_function_eV": 3.73, "tensile_surface_stress_averaged_over_directions_N_per_m": 0.6, "outer_atoms_move_out_from_slab_middle_A": {"Au": -0.27}}, "structure": {"cell": {"a": 13.21, "b": 5.512, "c": 6.904}, "sites": [["Sr", "4c", 0.0896, 0.25, 0.1538], ["Au", "4c", 0.2838, 0.25, 0.846], ["Au", "4c", 0.3069, 0.25, 0.4417], ["Au", "4c", 0.493, 0.25, 0.9068], ["Al", "8d", 0.1515, 0.4999, 0.6412]], "relaxed_in": "r²SCAN", "starting_structure": "a calculated one from the Materials Project", "slab": {"atoms": 48, "thickness_A": 13.8, "surface_cell": {"a": 5.51, "b": 13.21, "gamma": 90.0}}}, "ground_state": {"method": "r²SCAN", "program": "dft", "energy_above_hull_meV_per_atom": 0, "magnetic_order": "none"}, "notes_on_the_results": {"notes": ["The cut breaks 16.5 Au–Al (2.60 to 2.86 Å), 13.7 Sr–Au (3.29 to 4.08 Å), 11.0 Sr–Al (3.73 to 3.88 Å), 5.5 Au–Au (2.81 to 3.05 Å) and 2.7 Sr–Sr (4.21 Å) bonds per nm², for the two new faces together.", "Another cut of this face gives 1.06 J/m²."]}, "run_times": {"this_property": ["The learned potential PET-OMat, first guess at the structure, which DFT may not use (24 atoms): 9 s on 4 vCPUs (Intel Xeon).", "The learned potential PET-OMat, screening and relaxations of candidate slabs, 3 runs (at most 112 atoms): from 80 s (1 face) to 5.5 min (13 faces) on 16 vCPUs (AMD EPYC), summing to 8.3 min.", "r²SCAN relaxation in a fixed cell (24 atoms, 42 k-points, cell with vacuum, 4 steps): 89 s on 4 vCPUs (Intel Xeon 6975P-C).", "r²SCAN relaxation in a fixed cell, 4 runs (48 atoms, 21 k-points, cell with vacuum): from 77 s (7 steps) to 1.7 min (6 steps) on 16 vCPUs (AMD EPYC), summing to 5.9 min.", "r²SCAN single point, 4 runs: from 2.4 min (24 atoms, 440 k-points) to 6.3 min (48 atoms, 40 k-points, cell with vacuum) on 4 vCPUs, summing to 14 min.", "r²SCAN single point, 4 runs: from 47 s (24 atoms, 500 k-points) to 1.8 min (48 atoms, 40 k-points, cell with vacuum) on 16 vCPUs (AMD EPYC), summing to 5.5 min.", "Together these used 6.3 vCPU-hours.", "These runs were for 5 cuts of its faces together."]}}